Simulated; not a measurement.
{"formula": "MgZnTe2", "space_group": "P3m1", "property": "infrared spectrum", "method": {"name": "r²SCAN+rVV10, from the harmonic vibrations at Γ and the Born charges, with the response to a field in r²SCAN", "program": "dft", "known_error": "In our tests of r²SCAN on 200 measured infrared and Raman lines of 41 crystals, half of the frequencies were within 1.6% and nine in ten within 7%, soft ones worst, but no intensity was compared with a measurement."}, "notes": ["By symmetry, the optical modes are 3A1 + 3E, seen in both Raman and infrared spectra.", "Only a few kinds of bond are examined in naming a mode's motion, so it may also stretch others.", "The lines are at their harmonic, transverse frequencies. Stability away from Γ wasn't calculated. Intensities are areas, averaged over directions and for a mole of the formula as it's written. A relative one has the largest as 100. Brackets give the direction of the field that is absorbed. Only the main shares of the kinetic energy are given.", "The values leave out spin–orbit coupling.", "The remaining notes are on the crystal's structure and ground state.", "The gap in r²SCAN+rVV10 is typically 20 to 30% too narrow, by our tests.", "With spin–orbit coupling a gap in r²SCAN+rVV10 is usually too narrow, so it needn't be nearer the real one than the gap without."], "caution": "The crystal's structure or ground state is in some doubt; see the notes after the results.", "structure": {"cell": {"a": 4.411, "c": 7.3}, "sites": [["Mg", "1a", 0, 0, 0], ["Zn", "1b", "1/3", "2/3", 0.4986], ["Te", "1a", 0, 0, 0.3829], ["Te", "1b", "1/3", "2/3", 0.8605]], "relaxed_in": "r²SCAN+rVV10", "starting_structure": "a calculated one from the Alexandria database"}, "values": {"infrared_active_lines": 6, "strongest_line_cm-1": 259, "its_intensity_km_per_mol": 309, "total_intensity_km_per_mol": 810, "highest_polar_longitudinal_frequency_cm-1": 295, "lines": [{"frequency_cm-1": 39, "symmetry": "E (⊥ c)", "relative_intensity": 0, "raman_active": true, "kinetic_energy": "Te 74%, Zn 17%"}, {"frequency_cm-1": 130, "symmetry": "A1 (∥ c)", "relative_intensity": 0, "raman_active": true, "kinetic_energy": "Te 91%"}, {"frequency_cm-1": 158, "symmetry": "E (⊥ c)", "relative_intensity": 63, "raman_active": true, "kinetic_energy": "Zn 64%, Te 36%", "motion": "stretches Zn–Te"}, {"frequency_cm-1": 174, "symmetry": "A1 (∥ c)", "relative_intensity": 32, "raman_active": true, "kinetic_energy": "Zn 72%, Te 28%", "motion": "stretches Zn–Te"}, {"frequency_cm-1": 259, "symmetry": "E (⊥ c)", "relative_intensity": 100, "raman_active": true, "kinetic_energy": "Mg 84%, Te 16%", "motion": "stretches Mg–Te"}, {"frequency_cm-1": 268, "symmetry": "A1 (∥ c)", "relative_intensity": 67, "raman_active": true, "kinetic_energy": "Mg 92%", "motion": "stretches Mg–Te"}]}, "ground_state": {"method": "r²SCAN+rVV10", "program": "dft", "energy_above_hull_meV_per_atom": 27, "magnetic_order": "none"}, "notes_on_the_results": {"notes": ["The Born charges, as means over directions and each element's atoms, are 1.90 for Mg, 2.05 for Zn and −1.98 for Te.", "The remaining notes are on the crystal's structure and ground state.", "Another structure of this formula, one from Alexandria in space group I-42d, lies 11 meV per atom below the crystal."]}, "run_times": {"this_property": ["r²SCAN+rVV10 finite-difference Γ-point phonons with their ground state (4 atoms, 144 k-points): 16 s on 16 vCPUs (AMD EPYC).", "r²SCAN DFPT permittivity and Born charges with their ground state (4 atoms, 144 k-points, 405-point k-mesh for the density and further k-points of its own for the field's response): 51 s on 4 vCPUs (AMD EPYC).", "Together these used 7.7 vCPU-minutes."]}}